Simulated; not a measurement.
{"formula": "CaHgGe", "space_group": "P6_3mc", "property": "optical response and colour of a metal", "method": {"name": "r²SCAN", "program": "dft", "known_error": "In our tests on 21 metals, its reflectance near 633 nm missed the measured one by 4 percentage points in the median, but by 19 to 28 in copper, TiN and AuAl₂, and in an earlier test by 38 in VN."}, "notes": ["The spectrum is that of independent particles, without local fields or spin–orbit coupling. The free electrons' damping isn't calculated, but taken as 0.1 eV. The transitions between bands are smeared by 0.1 eV, and their lifetimes, which would smooth peaks and dips, are left out.", "A reflectance is a flat surface's at normal incidence, and the colour is that of its mirror reflection in daylight. They and ε are means over polarisations. The film is free-standing and has that mean ε, and the sunlight is AM1.5G. The sphere is far smaller than the wavelength, and a value for a range is a mean over photon energy."], "caution": "Some of these results are doubtful; see the notes after them.", "structure": {"cell": {"a": 4.593, "c": 7.637}, "sites": [["Ca", "2a", 0, 0, 0], ["Hg", "2b", "1/3", "2/3", 0.2147], ["Ge", "2b", "1/3", "2/3", 0.8021]], "relaxed_in": "r²SCAN", "starting_structure": "a calculated one, made by putting other elements into a structure from the Materials Project or the Crystallography Open Database and relaxing it with the learned potential PET-OMat"}, "values": {"unscreened_plasma_energy_of_free_electrons_eV": null, "polarisation_of_plasmon_and_onset": "none, as they are those of the mean ε", "lowest_plasmon_eV": null, "interband_onset_eV": null, "reflectance_percent": {"450 nm": 66, "550 nm": 62, "633 nm": 56, "650 nm": 55}, "permittivity_at_633_nm": {"ε1": 24, "ε2": 30}, "interband_ε2": {"0.5 eV": 3.1, "0.75 eV": 9.4, "1 eV": 11, "1.25 eV": 16, "1.5 eV": 21, "2 eV": 33, "3 eV": 15, "5 eV": 5.6}, "colour_CIELAB": {"L*": 83, "a*": -3, "b*": -4, "C*": 5}, "sunlight_absorbed_by_an_opaque_piece_percent": 45, "daylight_through_a_10_nm_film_percent": 11, "width_of_hyperbolic_range_eV": 0.0, "absorption_of_a_small_sphere_in_water_um2_per_um3": {"400 to 700 nm": 8.7, "700 to 1350 nm": 2.1}, "mean_interband_ε2_from_800_to_2500_nm": 12}, "ground_state": {"method": "r²SCAN", "program": "dft", "energy_above_hull_meV_per_atom": 0, "magnetic_order": "none"}, "notes_on_the_results": {"notes": ["In this method it is a semimetal, whose few free carriers depend on how the Fermi level is smeared. Their plasma energy comes out about 1.4 eV (1.5 across c and 0.9 along c), which is too rough to count as a value, and the plasmon gets none either.", "Up to 8 eV, the mean ε₂ of the transitions between bands has a local peak of 39 at 2.2 eV. It is already over 1 at 0.3 eV, the lowest energy that is looked at, so no onset is given.", "At 633 nm, depending on the polarisation, it reflects 53% across c and 61% along c, a contrast of 8 points.", "The absorption of a small sphere of it in water has no strong, clear peak between 0.5 and 5 eV, but rises to 75 μm² per μm³ by 5 eV. The sphere's plasmon needs ε₁ near −3.5 and a small ε₂.", "From 4.70 eV to 5.11 eV, ε₁ is negative for one polarisation and positive for another, and that is the widest of several such stretches. But to count as hyperbolic it has to be larger in size than ε₂ in both, and no such range is 0.05 eV wide. Within that stretch it comes nearest at 4.92 eV, where ε is −6.0 + 6.4i across c and 0.64 + 4.6i along c.", "The remaining notes are on the crystal's structure and ground state.", "Learned potentials relaxed some other structures of this formula and put them higher, and DFT didn't calculate them, so one may still be lower."]}, "run_times": {"this_property": ["r²SCAN single point with independent-particle optics (6 atoms, 600 k-points, 96 bands, k·p interpolation between the k-points): 89 s on 4 vCPUs (Intel Xeon)."]}}